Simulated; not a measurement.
{"formula": "Cs3MnI5", "space_group": "I4/mcm", "property": "band gap and magnetic moments under pressure", "method": {"name": "r²SCAN+U+rVV10 (U = 1.7 eV on Mn), from cells of slightly less and more volume with the shape and atoms relaxed, at 0 K", "program": "dft", "known_error": "In our tests of r²SCAN on nine mostly stiff crystals without moments, the gap's dE/d ln V was on average 1.0 eV from the measured one and its dE/dP 7 meV per GPa, though a soft crystal's error per GPa can be many times that, and those tests say nothing of a magnet's slopes."}, "notes": ["The slopes leave out spin–orbit coupling, which can change them.", "The remaining notes are on the crystal's structure and ground state.", "In our tests on five chlorides and bromides, the gap in r²SCAN with a U was up to 1.5 eV too narrow.", "With spin–orbit coupling a gap in r²SCAN+U+rVV10 is usually too narrow, so it needn't be nearer the real one than the gap without.", "r²SCAN+U+rVV10 can choose the wrong magnetic order, or give one to a crystal that really has none."], "caution": "The crystal's structure or ground state is in some doubt; see the notes after the results.", "structure": {"cell": {"a": 10.031, "c": 16.565}, "sites": [["Cs", "4a", 0, 0, 0.25], ["Cs", "8h", 0.1512, 0.6512, 0], ["Mn", "4b", 0, 0.5, 0.25], ["I", "4c", 0, 0, 0], ["I", "16l", 0.1524, 0.6524, 0.3478]], "relaxed_in": "r²SCAN+U+rVV10 (U = 1.7 eV on Mn)", "starting_structure": "a calculated one from the Materials Project"}, "values": {"gap_slope_with_pressure_meV_per_GPa": -140, "gap_slope_with_log_volume_eV": 1.6, "least_direct_gap_slope_with_log_volume_eV": 1.6, "log_moment_slope_with_log_volume": 0.0, "hydrostatic_bulk_modulus_GPa": 11.4}, "ground_state": {"method": "r²SCAN+U+rVV10", "program": "dft", "energy_above_hull_meV_per_atom": 0, "band_gap_eV": 3.51, "band_gap_with_spin_orbit_eV": 3.25, "magnetic_order": "ferromagnetic", "kind_of_order_is_decided_in_this_method": false}, "notes_on_the_results": {"notes": ["With 2% less and more volume (steps of 0.02 in ln V), and the shape and atoms relaxed, in the same magnetic order, the pressure changes by +0.24 and −0.22 GPa, which is a bulk modulus of 11.4 GPa. Each 1% of volume changes a by 0.42% and c by 0.16%.", "The r²SCAN+U+rVV10 gap changes by −32 meV when squeezed and by +32 meV when stretched, so dE/d ln V is 1.60 eV and dE/dP is −140.3 meV per GPa.", "The gap stays direct, so the least direct gap has nearly the same slope.", "The integral of the spin density's size, which is 0.57 μB per atom, changes by +0.01% when squeezed and by −0.01% when stretched, so d ln m/d ln V is 0.00. The net moment doesn't change.", "The remaining notes are on the crystal's structure and ground state.", "The magnetic order is undecided, since the lowest states are too close to rank with confidence. The spins lie 7.1 Å or more apart and hardly couple, so they would be paramagnetic at all but the lowest temperatures.", "The gap depends on the order: in r²SCAN+U+rVV10 and on the same k-points, another state, with opposed spins and no net moment, has a gap that is 0.14 eV wider."]}, "run_times": {"this_property": ["r²SCAN+U+rVV10 relaxation in a fixed cell, 5 runs (18 atoms, 75 k-points, spin-polarised): from 23 s (1 step) to 49 s (3 steps) on 16 vCPUs (AMD EPYC), summing to 2.9 min.", "r²SCAN+U+rVV10 single point with band energies, 3 runs (18 atoms, 75 k-points, bands at 26 k-points, spin-polarised): 38 to 45 s each on 16 vCPUs (AMD EPYC), summing to 2.0 min.", "Together these used 78 vCPU-minutes."]}}